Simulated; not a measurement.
{"formula": "BaCdAsF", "space_group": "P4/nmm", "property": "electric field gradients and quadrupole couplings", "method": {"name": "r²SCAN", "program": "dft", "known_error": "In our tests on 74 crystals, 83 quadrupole couplings of various elements lay typically 10% from the measured ones, and within 25% four times in five, though small ones can be far off."}, "notes": ["The gradients are for atoms at rest. Vzz is the tensor's principal value of largest size. A coupling is the size of eQVzz/h, for the isotope's tabulated quadrupole moment Q (Stone, IAEA, INDC(NDS)-0833, 2021).", "The remaining notes are on the crystal's structure and ground state.", "The gap in r²SCAN is typically 20 to 30% too narrow, by our tests."], "values": {"sites": {"Ba": {"Vzz_1e21_V_per_m2": 4.41, "asymmetry": 0.0, "isotope": "137Ba", "quadrupole_coupling_size_MHz": 25.1, "highest_NQR_line_MHz": 12.6}, "Cd": {"Vzz_1e21_V_per_m2": -1.52, "asymmetry": 0.0}, "As": {"Vzz_1e21_V_per_m2": 2.1, "asymmetry": 0.0, "Vzz_axis": "along c", "isotope": "75As", "quadrupole_coupling_size_MHz": 15.8, "highest_NQR_line_MHz": 7.88}, "F": {"Vzz_1e21_V_per_m2": 0.056, "asymmetry": 0.0}}}, "structure": {"origin_choice": 2, "cell": {"a": 4.426, "c": 9.58}, "sites": [["Ba", "2c", 0.25, 0.25, 0.3467], ["Cd", "2a", 0.75, 0.25, 0], ["As", "2c", 0.25, 0.25, 0.8237], ["F", "2b", 0.75, 0.25, 0.5]], "relaxed_in": "r²SCAN", "starting_structure": "a calculated one from the Materials Project"}, "ground_state": {"method": "r²SCAN", "program": "dft", "energy_above_hull_meV_per_atom": 0, "magnetic_order": "none"}, "notes_on_the_results": {"notes": ["By Löwdin's projections, As's p orbital along the axis of Vzz holds 1.47 electrons, and the two across it 1.47 each on average. These counts move charge from anions to cations, so they compare only between sites with like neighbours, and to about 0.03 electron. In our tests an imbalance of under 0.2 electron followed the gradient poorly."]}, "run_times": {"this_property": ["r²SCAN single point with electric field gradients (8 atoms, 196 k-points): 9 s on 4 vCPUs (AMD EPYC).", "r²SCAN single point (8 atoms, 196 k-points): 12 s on 4 vCPUs (AMD EPYC).", "Together these used 84 vCPU-seconds."]}}